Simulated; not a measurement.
{"formula": "MnTiO3", "space_group": "R-3", "property": "the gap in a hybrid made for molecules, with unscreened exchange at long range", "method": {"name": "a long-range corrected hybrid, starting from the crystal as relaxed in r²SCAN+U (U = 1.7 eV on Mn and 1.4 eV on Ti)", "program": "dft", "settings": {"hybrid": "LC-wPBE"}, "run_in": "LC-ωPBE", "as_run": ["The DFT code calculated the crystal as relaxed in r²SCAN+U, with no atom moved and in its magnetic order, in LC-ωPBE, which has no exact exchange at short range and 100% at long range, on PBE."], "in_general": "CAM-B3LYP (Yanai et al., 2004) and LC-ωPBE (Vydrov and Scuseria, 2006) lack a crystal's screening. Spin–orbit coupling and zero-point motion are left out. Allowing for those, in our tests CAM-B3LYP's gaps were 1 to 3 eV too wide in semiconductors and main-group oxides, and LC-ωPBE's 4 to 5, reaching 5 and 7 with partly filled d shells. CAM-B3LYP was within about 1 eV in alkali halides and alkaline-earth fluorides. The DFT code gives the levels and the moments. Our own scripts find the band edges, taking levels between the k-mesh's points from a like hybrid of shorter range."}, "notes": ["The DFT code calculated the crystal as relaxed in r²SCAN+U, with no atom moved and in its magnetic order, in LC-ωPBE, which has no exact exchange at short range and 100% at long range, on PBE."], "structure": {"cell": {"a": 5.143, "c": 14.29}, "sites": [["Mn", "6c", 0, 0, 0.1408], ["Ti", "6c", 0, 0, 0.3525], ["O", "18f", 0.015, 0.3775, 0.9227]], "relaxed_in": "r²SCAN+U (U = 1.7 eV on Mn and 1.4 eV on Ti)", "starting_structure": "a measured one from the Crystallography Open Database"}, "values": {"band_gap_by_LC-ωPBE_in_eV": 8.89}, "notes_on_the_results": {"notes": ["Band gap (LC-ωPBE): 8.89 eV, indirect, from a point near k = (0.43, −0.03, 0.73) to a point near k = (0.09, 0.39, 0.54). The least direct gap is 8.95 eV, at a point near k = (0.08, 0.4, 0.08). r²SCAN+U's own gap is 2.64 eV, and its least direct gap is 2.69 eV. Here k is in the reciprocal axes of the conventional cell.", "Moments in LC-ωPBE: Mn 4.18 (4.15 before) μB, with a net moment of 0.00 μB per formula unit."]}, "run_times": {"this_calculation": ["LC-ωPBE single point (10 atoms, 4×4×4 k-mesh, spin-polarised): 71 s on 16 vCPUs (AMD EPYC).", "The DFT code, double-range-separated hybrid single point with band energies (10 atoms, 4×4×4 k-mesh, bands at 3 k-points, spin-polarised): 89 s on 16 vCPUs (AMD EPYC).", "Together these used 43 vCPU-minutes."]}}